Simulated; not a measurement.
{"formula": "Sr2GeSe4", "space_group": "P2_1", "property": "relaxed structure and formation energy", "method": {"name": "r²SCAN+rVV10", "program": "dft"}, "notes": ["A learned potential took the relaxation's first steps, and DFT finished it. No distortion of lower symmetry was looked for, except any that an order of spins or orbitals brings, so the crystal may be unstable against one.", "The hull is built from a list of measured and predicted phases of these elements, in the same method. Most of those were relaxed by a learned potential and then loosely by DFT, which in a few left the potential's cell as it was.", "A label such as Sr1 counts that element's sites, in the structure's order.", "The formation energy is relative to fcc Sr (ferromagnetic in r²SCAN+rVV10, unlike the real metal; the moments lower that metal by about 8 meV per Sr atom), diamond Ge and trigonal Se.", "The gap in r²SCAN+rVV10 is typically 20 to 30% too narrow, by our tests."], "structure": {"cell": {"a": 6.966, "b": 7.119, "c": 8.424, "beta": 107.99}, "sites": [["Sr", "2a", 0.2237, 0, 0.0549], ["Sr", "2a", 0.2555, 0.0113, 0.5646], ["Ge", "2a", 0.2275, 0.4688, 0.8034], ["Se", "2a", 0.0204, 0.7307, 0.2648], ["Se", "2a", 0.0243, 0.739, 0.7488], ["Se", "2a", 0.4112, 0.4251, 0.0855], ["Se", "2a", 0.4198, 0.4398, 0.6189]], "relaxed_in": "r²SCAN+rVV10", "before_relaxation": {"source": "a calculated one from the Open Quantum Materials Database", "space_group": "P2_1", "cell": {"a": 7.066, "b": 7.2, "c": 8.534, "beta": 107.93}, "sites": [["Sr", "2a", 0.2227, 0, 0.0545], ["Sr", "2a", 0.2531, 0.0127, 0.5636], ["Ge", "2a", 0.2317, 0.4685, 0.8047], ["Se", "2a", 0.0174, 0.7314, 0.264], ["Se", "2a", 0.0265, 0.7382, 0.7486], ["Se", "2a", 0.4144, 0.422, 0.0854], ["Se", "2a", 0.4245, 0.4349, 0.6215]]}}, "values": {"formation_energy_eV_per_atom": -1.506, "energy_above_hull_meV_per_atom": 7, "cohesive_energy_eV_per_atom": 4.19, "band_gap_eV": 2.07, "gap_is_direct": true, "least_direct_gap_eV": 2.07, "density_g_per_cm3": 4.71, "volume_Å3_per_atom": 28.38, "magnetic_order": "none", "dimensions_of_bonding": 3, "is_polar": true, "nearest_neighbours_Å": {"Ge–Se": 2.35, "Sr–Se": 3.11}, "neighbours": {"Sr1 and Sr2": "7 Se at 3.11 to 3.27 Å", "Ge": "4 Se (3 at 2.35 and 1 at 2.36 Å) [GeSe₄ tetrahedron, angles 101 to 114°]", "Se1 and Se2": "1 Ge at 2.35 to 2.36 Å and 4 Sr at 3.13 to 3.24 Å", "Se3 and Se4": "1 Ge at 2.35 Å and 3 Sr at 3.11 to 3.27 Å"}, "shortest_distances_of_other_pairs_Å": {"Sr–Ge": 3.64}, "lowest_mixture_of_other_formulas": [{"formula": "Sr2Ge2Se5", "space_group": "P2_1/c", "share_of_atoms": 0.429, "formation_energy_eV_per_atom": -1.252, "structure_is_from": "the Materials Project"}, {"formula": "Sr2GeSe5", "space_group": "P2_12_12", "share_of_atoms": 0.381, "formation_energy_eV_per_atom": -1.338, "structure_is_by_analogy": true}, {"formula": "SrSe", "space_group": "Fm-3m", "share_of_atoms": 0.191, "formation_energy_eV_per_atom": -2.388, "structure_is_from": "the Materials Project"}], "energy_above_that_mixture_meV_per_atom": -5}, "measured": ["Measured on Sr2GeSe4 (Ama2): band gap 2.0 eV (optical).", "Measured on Sr2GeSe4 (orthorhombic, Ama2): density 4.66 g/cm³ (calculated from lattice parameters).", "Measured on Sr2GeSe4 (orthorhombic): density 4.66 g/cm³ (X-ray density from lattice parameters).", "Measured on Sr2GeSe4 (Ama2): volume 28.70 Å³/atom (diffraction)."], "notes_on_the_results": {"notes": ["Through its 7 Se, Sr1 shares faces with 2 Sr, edges with 2 Sr and 3 Ge, and corners with 8 Sr and 1 Ge. Through its 7 Se, Sr2 shares faces with 2 Sr, edges with 2 Sr and 2 Ge, and corners with 8 Sr and 3 Ge. Through its 4 Se, Ge shares edges with 5 Sr, and corners with 4 Sr.", "The crystal lies 7 meV per atom above another structure of this formula, a measured one (COD 1536638) in space group Ama2. That structure has a formation energy of −1.513 eV per atom and 28.7 Å³ per atom, and is listed with 14 atoms in its primitive cell. On its own mesh of k-points, that structure's gap is 2.1 eV in r²SCAN+rVV10.", "No moments survive from a start with parallel spins.", "The band gap is direct, at Γ. The conduction bands are as low at the zone-boundary point k = (0.5, 0, 0), to within 0.01 eV. Here k is in the reciprocal axes of the conventional cell."], "on_the_method": {"known_error": "On compounds with a large volume per atom in our tests, it missed measured formation enthalpies by 0.06 eV per atom and volumes by 1.7% on average. Its competing phases and elements may have used any of our builds. Put on one zero, their energies agreed within 0.13 meV per atom in nine of ten, but about one magnetic run in fifty ended in another state."}}, "run_times": {"relaxation_and_ground_state": ["The learned potential PET-MAD, first guess at the structure, which DFT may not use (14 atoms): 14 s on 4 vCPUs (AMD EPYC).", "r²SCAN+rVV10 single point (14 atoms, 24 k-points, spin-polarised): 25 s on 4 vCPUs (AMD EPYC).", "r²SCAN+rVV10 single point (14 atoms, 96 k-points): 9 s on 16 vCPUs (AMD EPYC).", "r²SCAN+rVV10 relaxation (14 atoms, 24 k-points, 6 steps): 12 s on 16 vCPUs (AMD EPYC).", "r²SCAN+rVV10 single point with band energies, 2 runs (14 atoms, 24 k-points): 11 s (bands at 22 k-points) and 23 s (bands at 84 k-points) on 16 vCPUs (AMD EPYC).", "Together these used 17 vCPU-minutes."]}}